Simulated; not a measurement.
{"formula": "ZnGeAs2", "space_group": "I-42d", "property": "sound speeds, the Debye temperature, and rough estimates of the thermal conductivity", "method": {"name": "Christoffel's equation for sound, starting from the crystal as relaxed in AM05", "program": "VASP 6.6.1", "run_in": "AM05", "by_quantity": ["Debye temperature, longitudinal speed of sound, transverse speed of sound: AM05, from the elastic constants"], "in_general": "The elastic constants, from strained cells in the ground state's own method, give the speeds and the Debye temperature. Cahill's model gives the conductivity of a glass, and Slack's formula a rough one for the crystal, with no scattering calculated and the anharmonicity guessed from Poisson's ratio. In our test on 51 measured crystals, with r²SCAN's elastic constants, Slack's was typically off by a factor of 2.6, either way. The ground state's own program gives the stresses. Our own scripts fit the elastic constants to them, and apply the published formulas."}, "values": {"longitudinal_sound_speed_of_a_polycrystal_in_km/s": 4.76, "shear_sound_speed_of_a_polycrystal_in_km/s": 2.77, "Debye_mean_of_the_sound_speeds_in_km/s": 3.05, "highest_sound_speed_in_any_direction_in_km/s": 5.06, "lowest_sound_speed_in_any_direction_in_km/s": 2.28, "acoustic_impedance_of_a_polycrystal_in_MRayl": 25.3, "Debye_temperature_from_the_elastic_constants_in_K": 321, "least_lattice_thermal_conductivity_at_300_K_by_Cahill's_model_in_W/(m_K)": 0.67, "lattice_thermal_conductivity_at_300_K_by_Slack's_formula_in_W/(m_K)": 8.3}, "structure": {"cell": {"a": 5.664, "c": 11.196}, "sites": [["Zn", "4a", 0, 0, 0], ["Ge", "4b", 0, 0, 0.5], ["As", "8d", 0.2493, 0.25, 0.125]], "relaxed_in": "AM05", "starting_structure": "a measured one from the Crystallography Open Database"}, "notes_on_the_results": {"notes": ["Sound, from the elastic constants by VASP's AM05: in a polycrystal 4.76 km/s lengthwise and 2.77 in shear, from a bulk modulus of 66.1 GPa, a shear modulus of 40.7 GPa and a density of 5.32 g/cm³. Its acoustic impedance is 25.3 MRayl.", "The three waves' speeds in km/s are 4.41, 3.15 and 3.12 along a; 4.39, 3.15 and 3.15 along c. Over all directions they range from 2.28 to 5.06.", "Debye temperature: 321 K, from a mean speed of 3.05 km/s, which is over the single crystal's directions and weights the slowest waves most.", "Cahill's model gives 0.67 W/(m K) at 300 K for the conductivity that its lattice would have as a glass, which is roughly the least that it could have.", "Slack's formula gives 8.3 W/(m K) at 300 K, for 8 atoms in the primitive cell and a Grüneisen parameter of 1.47, which is only guessed from Poisson's ratio, 0.24. No scattering of phonons was calculated."]}, "run_times": {"this_calculation": ["The learned potential PET-OMat, finite-difference Hessian to precondition DFT's relaxation, 4 runs (8 atoms): 9 to 14 s each on 4 vCPUs (Intel Xeon), summing to 42 s.", "VASP, AM05 relaxation in a fixed cell for the elastic constants, 4 runs (8 atoms, 12×12×12 k-mesh, 3 steps): 12 to 44 min each on 16 vCPUs (AMD EPYC), summing to 94 min.", "Together these used 25 vCPU-hours."]}}